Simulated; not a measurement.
{"formula": "AsP2BrO8", "space_group": "C2/m", "property": "orbital make-up of the electronic states", "method": {"name": "r²SCAN, with Löwdin's projections of the states", "program": "our DFT code", "known_error": "In our tests on 61 crystals, our DFT code and VASP agreed within 0.05 eV on a centre and 1 point on a share nine times in ten, but another choice of orbitals often changes a share by 10 to 60% of itself, and typically moves a centre by 0.1 eV, or by 0.3 for an early metal's d and 0.7 for a metal's p."}, "notes": ["Our DFT code projects the states on free atoms' orbitals, made orthogonal by Löwdin's method, and our own script averages over energy, so counts and shares are approximate.", "A shell's centre is the mean energy of the middle 80% of its filled states, over all its element's atoms, and its marks are the means around their 10% and 90% points. Its count includes its share of the bonds, so a formally empty shell has one too.", "Energies are from the valence-band top, and states are counted down to −12 eV, or −17 for As 4s. A shell may have gaps between its marks, so its centre is a mean and needn't be a level. Weight in a distant band can pull a mark far out, and the centre too.", "The shares of the highest filled and the lowest empty state are means over any states that are degenerate with them. Those within 0.3 eV can differ, since a flatter band nearby can outweigh that state.", "The rest of the states lies in shells that aren't named, such as most elements' outer s, or in no orbital, as between the atoms.", "These states are calculated without spin–orbit coupling, which would split Br 4p.", "The remaining notes are on the crystal's structure and ground state.", "The gap in r²SCAN is typically 20 to 30% too narrow, by our tests."], "caution": "Some of these results are doubtful; see the notes after them.", "structure": {"cell": {"a": 7.949, "b": 4.999, "c": 8.617, "beta": 100.93}, "sites": [["As", "2a", 0, 0, 0], ["P", "4i", 0.3173, 0, 0.8219], ["Br", "2c", 0, 0, 0.5], ["O", "4i", 0.2127, 0, 0.9556], ["O", "4i", 0.227, 0, 0.6544], ["O", "8j", 0.0626, 0.2512, 0.1516]], "relaxed_in": "r²SCAN", "starting_structure": "a calculated one from the Alexandria database"}, "values": {"filled_shells": {"As 4s": {"electrons_per_atom": 0.6, "centre_eV": -13.3, "lower_mark_eV": -14.6, "upper_mark_eV": -7.6}, "As 4p": {"electrons_per_atom": 1.2, "centre_eV": -9.43, "lower_mark_eV": -11.2, "upper_mark_eV": -5.6}, "P 3p": {"electrons_per_atom": 1.0, "centre_eV": -6.81, "lower_mark_eV": -9.7, "upper_mark_eV": -3.6}, "Br 4p": {"electrons_per_atom": 4.5, "centre_eV": -1.15, "lower_mark_eV": -6.1, "upper_mark_eV": -0.1}, "O 2p": {"electrons_per_atom": 4.8, "centre_eV": -4.41, "lower_mark_eV": -8.8, "upper_mark_eV": -2.2}}, "shares_within_0.3_eV_of_the_valence_band_top_percent": {"Br 4p": 74, "O 2p": 24, "P 3p": 1, "the rest": 1}, "shares_within_0.3_eV_of_the_conduction_band_bottom_percent": {"As 4s": 29, "O 2p": 19, "Br 4p": 18, "P 3p": 8, "the rest": 26}, "shares_of_the_highest_filled_state_percent": {"Br 4p": 69, "O 2p": 29, "P 3p": 1, "the rest": 1}, "shares_of_the_lowest_empty_state_percent": {"As 4s": 30, "Br 4p": 17, "O 2p": 15, "P 3p": 13, "the rest": 25}}, "ground_state": {"method": "r²SCAN", "program": "our DFT code", "energy_above_hull_meV_per_atom": 57, "magnetic_order": "none"}, "notes_on_the_results": {"notes": ["What a shell has below the lowest energy that is counted, as in the 2s bands of N, O and F, is left out, so its count can be short. That limit may run through a band here, so the marks and centres of As 4p may depend on it."]}, "run_times": {"this_property": ["Our DFT code, r²SCAN single point with density of states (12 atoms, 108 k-points, 1,183-point k-mesh for the density of states): 11 s on 16 vCPUs (AMD EPYC)."]}}